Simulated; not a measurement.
{"material": "amorphous Hf₅₃Al₃₉Ti₈ oxide", "family": "amorphous high-κ oxides", "design": {"base": "Hf", "second": "Al", "second_percent": 39, "third": "Ti", "third_percent": 8, "fourth": null, "fourth_percent": 0, "nitrogen": 0}, "nominal_atomic_percent": {"Al": 13.9, "Hf": 18.89, "O": 64.35, "Ti": 2.85}, "method": "One cell of this glass, which learned potentials quenched from the melt and DFT then relaxed. One cell's values scatter about the glass's. Springs kept the hot anions from pairing. So fast a quench leaves more disorder than a real glass has, and the composition may really crystallise or unmix. VASP then calculated the cells in r²SCAN+rVV10 at one k-point, without spin. A cell counts as relaxed if no force is over 0.15 eV/Å. A learned potential proposes how the ions follow a strain or a field, and directions in which it slides are pinned. That can leave one cell's modulus a fifth too high. The moduli are Voigt's averages, an upper bound. Neighbours are counted within 1.32 times the cation's usual distance to its three nearest anions, and their means are over the cations. The mean bond length averages each kind of bond's median. The formation energy is from the elements' crystals and molecules, whose runs had their own cutoff and k-meshes, with no correction. The electrons' responses are plain r²SCAN's. The spectrum is of independent electrons on a finer mesh, with the empty bands raised by HSE06's shift. Tauc's line is fitted where α is 30,000 to 200,000 per cm, and no gap is given where it ends well below the cells' lowest transitions. The index is at 633 nm, from ε∞ in a finite field, with that spectrum's dispersion.", "check_against_measurements": {"summary": "Against measurements on dense films and bulk glasses of oxides and oxynitrides, this method's mean error, and its root-mean-square error in a change, were: density 1% low and 5% (45 cases); Young's modulus 18% low and 21% (29 cases); index 1% high and 3% (34 cases); dielectric constant κ 3% low and 37% (76 cases); Tauc gap 13% low and 23% (31 cases, and 1 with no value). Over amorphous materials of all sorts, they were 1% high and 2% for 50 bond lengths, and 1% high and 13% for 53 coordination numbers. No formation energy or thermal conductivity was compared.", "properties": {"density": {"bar": "met", "least_change_taken_as_resolved": "12%"}, "Young's modulus": {"bar": "missed, with an error in a change of 21% (23% among films), against a bar of 11% and 64% for predicting no change", "least_change_taken_as_resolved": "26%"}, "refractive index": {"bar": "missed, with an error in a change of 4.1% among films, against a bar of 3.5% and 19% for predicting no change", "least_change_taken_as_resolved": "7%"}, "dielectric constant κ": {"bar": "missed, with an error in a change of 37% (45% among films), against a bar of 15% and 90% for predicting no change", "least_change_taken_as_resolved": "57%"}, "Tauc gap": {"bar": "missed, with an error in a change of 23%, against a bar of 9% and 39% for predicting no change", "least_change_taken_as_resolved": "26%"}, "mean bond length": {"bar": "missed, with an error in a change of 2.7% among films, against a bar of 2% and 22% for predicting no change", "least_change_taken_as_resolved": "4%"}, "mean coordination number": {"bar": "missed, with an error in a change of 13% (15% among films), against a bar of 10% and 69% for predicting no change", "least_change_taken_as_resolved": "17%"}}}, "atoms_in_the_cell": {"Al": 14, "Hf": 19, "O": 65, "Ti": 3}, "density_g_per_cm3": 7.023, "youngs_modulus_gpa": 147.184, "mean_coordination": 5.75, "mean_bond_length_angstrom": 1.998, "formation_energy_ev_per_atom": -3.493, "static_dielectric_constant": 15.805, "refractive_index": 1.987, "tauc_gap_ev": 3.951, "bulk_modulus_gpa": 131.329, "shear_modulus_gpa": 56.04, "electronic_dielectric_constant": 3.838, "hse06_gap_between_levels_at_gamma_ev": 4.421, "failures": [], "structure_from_the_learned_potential": {"cubic_cell_side_angstrom": 10.561, "positions_angstrom": {"Al": [[6.028, 0.234, 4.96], [7.763, 0.285, 0.858], [1.116, 9.569, 1.875], [9.03, 8.41, 1.371], [0.532, 7.609, 9.68], [8.633, 5.852, 0.499], [5.839, 4.188, 0.088], [7.431, 7.722, 6.141], [9.974, 6.37, 6.148], [5.595, 9.64, 7.319], [0.062, 4.104, 8.859], [3.363, 9.755, 4.613], [9.591, 5.618, 2.957], [9.762, 2.844, 1.376]], "Hf": [[7.783, 4.532, 8.503], [0.197, 9.503, 6.582], [5.519, 1.241, 9.664], [2.844, 7.518, 6.723], [5.643, 8.725, 1.769], [8.604, 9.57, 4.055], [2.849, 5.314, 9.775], [1.837, 4.14, 2.649], [8.543, 9.319, 9.071], [7.385, 4.781, 5.344], [5.686, 7.204, 9.139], [3.679, 0.596, 2.007], [6.786, 2.341, 2.788], [0.51, 1.822, 4.747], [4.569, 6.246, 4.303], [8.39, 1.731, 6.919], [4.88, 3.887, 7.496], [2.952, 0.978, 6.941], [1.938, 2.124, 10.188]], "O": [[9.201, 10.552, 7.553], [2.245, 9.562, 6.291], [0.028, 2.722, 10.399], [7.557, 0.728, 4.062], [2.347, 9.807, 3.102], [1.752, 0.469, 0.975], [2.289, 3.979, 0.682], [2.359, 8.201, 8.728], [0.939, 1.228, 6.661], [6.687, 3.07, 9.497], [9.299, 5.024, 9.626], [9.119, 8.202, 5.648], [8.351, 6.049, 6.963], [4.539, 10.341, 5.992], [5.373, 1.943, 4.31], [4.76, 10.049, 8.882], [6.837, 9.109, 5.116], [5.203, 7.06, 2.603], [6.641, 8.369, 10.525], [0.797, 7.493, 6.341], [4.746, 7.954, 7.439], [9.243, 3.095, 8.109], [1.563, 3.612, 4.769], [9.346, 7.467, 10.399], [10.156, 9.037, 2.604], [3.301, 3.07, 6.374], [10.346, 8.628, 8.433], [7.511, 3.897, 3.659], [1.347, 8.576, 0.398], [8.393, 1.766, 1.591], [7.096, 8.475, 7.794], [5.158, 4.454, 5.398], [6.685, 0.555, 6.752], [2.786, 1.136, 4.86], [4.871, 10.063, 3.411], [3.973, 9.391, 0.818], [2.184, 0.463, 8.892], [2.673, 5.853, 5.455], [0.748, 5.73, 2.72], [9.202, 9.916, 0.335], [4.172, 6.719, 10.256], [4.438, 4.066, 9.584], [8.597, 6.818, 2.095], [6.495, 6.563, 5.128], [7.378, 0.402, 9.625], [7.63, 9.35, 2.185], [4.574, 1.922, 8.004], [6.944, 5.589, 10.364], [3.711, 7.99, 4.892], [0.293, 4.978, 7.045], [3.66, 4.655, 3.386], [0.348, 2.602, 2.714], [5.741, 3.471, 1.607], [10.247, 10.462, 4.798], [1.763, 3.472, 8.611], [9.174, 4.487, 1.598], [6.033, 5.55, 7.988], [3.151, 2.355, 2.776], [6.986, 3.403, 6.849], [0.994, 5.934, 9.517], [5.999, 0.667, 1.282], [3.864, 1.587, 0.193], [9.321, 2.466, 5.369], [3.263, 5.458, 7.723], [9.293, 5.578, 4.68]], "Ti": [[1.959, 4.513, 6.448], [2.78, 9.518, 9.875], [3.84, 2.951, 4.446]]}}, "structure_relaxed_by_dft": {"cubic_cell_side_angstrom": 10.54, "positions_angstrom": {"Al": [[6.006, 0.233, 4.948], [7.759, 0.286, 0.854], [1.114, 9.553, 1.865], [9.015, 8.397, 1.369], [0.547, 7.596, 9.647], [8.611, 5.847, 0.5], [5.82, 4.181, 0.086], [7.41, 7.692, 6.134], [9.956, 6.366, 6.134], [5.588, 9.613, 7.288], [0.065, 4.093, 8.857], [3.346, 9.722, 4.609], [9.577, 5.621, 2.949], [9.742, 2.849, 1.373]], "Hf": [[7.77, 4.527, 8.483], [0.193, 9.496, 6.569], [5.511, 1.236, 9.657], [2.836, 7.48, 6.707], [5.637, 8.721, 1.758], [8.581, 9.538, 4.053], [2.852, 5.33, 9.76], [1.83, 4.141, 2.633], [8.527, 9.299, 9.061], [7.383, 4.761, 5.325], [5.686, 7.206, 9.111], [3.647, 0.609, 2.023], [6.77, 2.322, 2.782], [0.517, 1.813, 4.729], [4.564, 6.232, 4.287], [8.365, 1.728, 6.897], [4.872, 3.875, 7.484], [2.948, 0.972, 6.931], [1.942, 2.115, 10.165]], "O": [[9.176, 10.533, 7.536], [2.245, 9.538, 6.281], [0.035, 2.734, 10.38], [7.545, 0.724, 4.07], [2.337, 9.787, 3.098], [1.722, 0.507, 1.007], [2.294, 3.974, 0.673], [2.346, 8.139, 8.704], [0.929, 1.208, 6.651], [6.651, 3.058, 9.468], [9.274, 5.012, 9.615], [9.097, 8.172, 5.637], [8.328, 6.032, 6.948], [4.521, 10.326, 5.978], [5.35, 1.929, 4.297], [4.752, 10.002, 8.867], [6.813, 9.093, 5.133], [5.197, 7.053, 2.597], [6.66, 8.363, 10.5], [0.799, 7.482, 6.327], [4.741, 7.934, 7.402], [9.224, 3.083, 8.093], [1.58, 3.602, 4.755], [9.34, 7.454, 10.38], [10.141, 9.014, 2.606], [3.298, 3.054, 6.364], [10.324, 8.607, 8.408], [7.494, 3.89, 3.632], [1.358, 8.574, 0.384], [8.385, 1.764, 1.592], [7.089, 8.443, 7.787], [5.152, 4.435, 5.382], [6.659, 0.555, 6.756], [2.763, 1.135, 4.846], [4.861, 10.037, 3.402], [3.962, 9.39, 0.821], [2.194, 0.435, 8.879], [2.682, 5.815, 5.453], [0.756, 5.745, 2.71], [9.2, 9.902, 0.341], [4.168, 6.745, 10.243], [4.419, 4.071, 9.563], [8.569, 6.816, 2.095], [6.486, 6.542, 5.108], [7.37, 0.409, 9.603], [7.614, 9.345, 2.185], [4.541, 1.915, 8.01], [6.925, 5.581, 10.336], [3.698, 7.963, 4.876], [0.284, 4.971, 7.034], [3.654, 4.654, 3.371], [0.348, 2.605, 2.713], [5.722, 3.446, 1.597], [10.214, 10.447, 4.783], [1.761, 3.454, 8.572], [9.16, 4.49, 1.598], [6.011, 5.54, 7.971], [3.127, 2.37, 2.773], [6.965, 3.39, 6.832], [0.981, 5.907, 9.495], [5.995, 0.654, 1.278], [3.852, 1.583, 0.206], [9.312, 2.485, 5.359], [3.245, 5.453, 7.713], [9.284, 5.563, 4.67]], "Ti": [[1.943, 4.481, 6.446], [2.817, 9.472, 9.83], [3.828, 2.962, 4.439]]}}, "run_times": ["melt and quench on the learned potential PET-MAD-S 1.6 (with VASP's single points, to correct its pressure), 6 runs (98 to 101 atoms): 8,665 to 11,299 s each on 4 vCPUs (AMD EPYC).", "r²SCAN+rVV10 relaxation in VASP, 6 runs (98 to 101 atoms): 280 to 5,453 s each on 16 vCPUs (AMD EPYC, Intel Xeon).", "r²SCAN response to a field in VASP, 4 runs (101 atoms): 979 to 1,576 s each on 16 vCPUs (AMD EPYC, Intel Xeon).", "r²SCAN+rVV10 force constants in VASP, 4 runs (101 atoms): 690 to 1,912 s each on 16 vCPUs (AMD EPYC, Intel Xeon).", "r²SCAN+rVV10 elastic constants in VASP, 6 runs (98 to 101 atoms): 1,091 to 1,540 s each on 16 vCPUs (AMD EPYC, Intel Xeon).", "HSE06 levels in VASP, 4 runs (101 atoms): 137 to 178 s each on 16 vCPUs (AMD EPYC, Intel Xeon).", "r²SCAN optical spectrum in VASP, 4 runs (101 atoms): 493 to 918 s each on 16 vCPUs (AMD EPYC)."]}